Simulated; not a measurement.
{"formula": "TiB", "space_group": "Pnma", "property": "a structure, formation energy and energy above competing phases from up to four learned potentials", "method": {"name": "a look by learned potentials, starting from the crystal as relaxed in r²SCAN", "program": "UPET 0.3.1; MACE 0.3.16; ASE 3.30", "run_in": "the learned potential PET-MAD", "as_run": ["Learned potentials relaxed the crystal again, with its symmetry kept, so the structure and all values here come from their relaxations and not from DFT's. They give no moments and no gap. This is PET-MAD's structure."], "in_general": "Up to four learned potentials, and not DFT, relax the crystal, its elements and its likeliest competing phases: PET-MAD 1.6 and PET-OMATPES, which learned r²SCAN, and PET-OMat and MACE-MPA-0, which learned PBE. The first that suits it gives the values. None has dispersion or tells magnetic orders apart. For nine in ten dense, nonmagnetic crystals, volume was within 1% of r²SCAN's, and energy above competing phases within 25 meV per atom. ASE relaxes each structure, and our own scripts compare their energies. A gas is taken as a solid, with a fixed correction to r²SCAN's gas in the potentials that learned that functional."}, "notes": ["potential | learned from | space group | volume (Å³ per atom) | formation energy (eV per atom) | height above the lowest mixture (meV per atom)", "Fixed settings of the potentials' relaxations of a crystal and its competing phases, unless a run says otherwise: BFGS moves the atoms and the cell together, in steps of up to 0.15 Å, until the forces are under 0.003 eV/Å or ten energies in a row lie within 0.04 meV per atom. It stops after 300 steps, or fewer in a cell of over 20 atoms, and has then settled only if its energy moved by under 2 meV per atom in the last fifth of those steps."], "values": {"volume_in_a_learned_potential_at_its_own_relaxed_structure_in_Å³_per_atom": 10.64, "formation_energy_in_a_learned_potential_at_its_own_relaxed_structures_in_eV_per_atom": -0.923, "energy_above_competing_phases_in_a_learned_potential_at_its_own_relaxed_structures_in_meV_per_atom": -27}, "structure": {"cell": {"a": 6.102, "b": 3.048, "c": 4.557}, "sites": [["Ti", "4c", 0.1776, 0.25, 0.1225], ["B", "4c", 0.0301, 0.25, 0.5995]], "relaxed_in": "r²SCAN", "starting_structure": "a measured one from the Crystallography Open Database"}, "notes_on_the_results": {"notes": ["Learned potentials relaxed the crystal again, with its symmetry kept, so the structure and all values here come from their relaxations and not from DFT's. They give no moments and no gap. This is PET-MAD's structure.", "Relaxed TiB: space group Pnma, 8 atoms in the primitive cell, 10.64 Å³ per atom, 4.58 g/cm³", "{\"group\": \"Pnma\", \"cell\": {\"a\": 6.098, \"b\": 3.049, \"c\": 4.578}, \"sites\": [[\"Ti\", \"4c\", 0.1777, 0.25, 0.1243], [\"B\", \"4c\", 0.0298, 0.25, 0.5992]]}", "Neighbours: Ti has 7 B (5 at 2.35, 1 at 2.38 and 1 at 2.57 Å) and 10 Ti at 2.88 to 3.26 Å. B has 2 B at 1.81 Å (115° apart) and 7 Ti (5 at 2.35, 1 at 2.38 and 1 at 2.57 Å).", "PET-MAD | r²SCAN | Pnma | 10.64 | −0.923 | −27", "PET-OMATPES | r²SCAN | Pnma | 10.62 | −0.892 | −22", "PET-OMat | PBE | Pnma | 10.68 | −0.836 | −15", "MACE-MPA-0 | PBE | Pnma | 10.47 | −0.848 | 10", "Each potential's energies are on its own scale. It relaxed the elements too, and the listed phases that were likeliest to compete: 3 compounds of other formulas. In PET-MAD the energy above these competing phases is −27 meV per atom, which is the height above the mixture.", "In each potential, the lowest mixture is 92% Ti₅B₆ (from Alexandria, space group Cmmm) and 8% elemental Ti (space group P6_3/mmc), by atoms.", "Relaxing the crystal took 9 steps in PET-MAD, 9 steps in PET-OMATPES (from PET-MAD's result), 9 steps in PET-OMat and 10 steps in MACE-MPA-0."]}, "run_times": {"this_calculation": ["The learned potentials MACE-MPA-0, PET-MAD, PET-OMat and PET-OMATPES, relaxation in each, 8 runs: from 18 s (8 atoms) to 41 s (2 atoms) on 4 vCPUs, summing to 3.6 min."]}}